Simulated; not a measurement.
{"formula": "SrAu3Zn2", "space_group": "Cmcm", "property": "optical response and colour of a metal", "method": {"name": "r²SCAN", "program": "dft", "known_error": "In our tests on 21 metals, its reflectance near 633 nm missed the measured one by 4 percentage points in the median, but by 19 to 28 in copper, TiN and AuAl₂, and in an earlier test by 38 in VN."}, "notes": ["The spectrum is that of independent particles, without local fields or spin–orbit coupling. The free electrons' damping isn't calculated, but taken as 0.1 eV. The transitions between bands are smeared by 0.1 eV, and their lifetimes, which would smooth peaks and dips, are left out.", "A reflectance is a flat surface's at normal incidence, and the colour is that of its mirror reflection in daylight. They and ε are means over polarisations. The film is free-standing and has that mean ε, and the sunlight is AM1.5G. The sphere is far smaller than the wavelength, and a value for a range is a mean over photon energy. The dip is the lowest clear local minimum from 390 to 750 nm, and its place is only rough.", "r²SCAN puts the filled d bands of Au too high, so any transitions from them begin too low, in a true metal by some tenths of an eV.", "The lowest plasmon is taken as the first energy at which ε₁ rises through zero with an ε₂ under 2, or under 5 if that zero is sharp. The strongest peak of energy loss can lie far higher. Over 8 eV ε₁ often grazes zero, so the plasmon can be many eV wide, and another zero could have counted. Its energy hasn't been tested against measurement."], "structure": {"cell": {"a": 10.677, "b": 8.758, "c": 5.356}, "sites": [["Sr", "4c", 0, 0.1895, 0.25], ["Au", "4c", 0, 0.566, 0.25], ["Au", "8g", 0.1888, 0.7821, 0.25], ["Zn", "8e", 0.2888, 0, 0]], "relaxed_in": "r²SCAN", "starting_structure": "a calculated one from the Alexandria database"}, "values": {"unscreened_plasma_energy_of_free_electrons_eV": 4.23, "least_unscreened_plasma_energy_over_polarisations_eV": 3.41, "polarisation_of_plasmon_and_onset": "along b", "lowest_plasmon_eV": 8.11, "interband_onset_eV": null, "reflectance_percent": {"450 nm": 61, "550 nm": 70, "633 nm": 68, "650 nm": 67}, "permittivity_at_633_nm": {"ε1": -12, "ε2": 21}, "dip_in_reflectance": {"wavelength_nm": 730, "reflectance_percent": 66}, "interband_ε2": {"0.5 eV": 89, "0.75 eV": 48, "1 eV": 35, "1.25 eV": 30, "1.5 eV": 28, "2 eV": 20, "3 eV": 6.9, "5 eV": 4.9}, "plasmonic_quality_−ε1/ε2_at_633_nm": 0.58, "colour_CIELAB": {"L*": 87, "a*": -4, "b*": 6, "C*": 7}, "sunlight_absorbed_by_an_opaque_piece_percent": 33, "daylight_through_a_10_nm_film_percent": 26, "width_of_hyperbolic_range_eV": 0.0, "absorption_of_a_small_sphere_in_water_um2_per_um3": {"400 to 700 nm": 22, "700 to 1350 nm": 4.4}, "mean_interband_ε2_from_800_to_2500_nm": 42}, "ground_state": {"method": "r²SCAN", "program": "dft", "energy_above_hull_meV_per_atom": 6, "magnetic_order": "none"}, "notes_on_the_results": {"notes": ["The free electrons' plasma energy is 4.23 eV (3.4 along a, 5.0 along b and 4.1 along c). The plasmon is given for light polarised along b, where the crystal conducts best. With the transitions between bands, the lowest plasmon lies at 8.11 eV, where that polarisation's ε₁ rises through zero and ε₂, with the free electrons' part, is 2.0. By axis, the lowest plasmons are: none under 8 eV (a zero at 0.80 eV is too damped) along a, none under 8 eV along b and 7.49 eV along c.", "For light polarised along b, the ε₂ of the transitions between bands is already over 1 at 0.3 eV, the lowest energy that is looked at, so no onset is given. A clear window, in which it stays under 1 just above the plasmon, is looked for only where the plasmon lies under 5 eV.", "At 633 nm, by axis, ε is −11 + 21i along a, −17 + 18i along b and −8.1 + 24i along c. Depending on the polarisation, it reflects 66% along a, 74% along b and 63% along c, a contrast of 10 points by the unrounded values.", "The absorption of a small sphere of it in water has no strong, clear peak between 0.5 and 5 eV, but rises to 92 μm² per μm³ by 5 eV. The sphere's plasmon needs ε₁ near −3.5 and a small ε₂.", "From 7.42 eV to 8 eV, the highest that is looked at, ε₁ is negative for one polarisation and positive for another, and that is the widest of several such stretches. But to count as hyperbolic it has to be larger in size than ε₂ in both, and no such range is 0.05 eV wide. Within that stretch it comes nearest at 7.57 eV, where ε is 0.19 + 2.2i along a, −0.17 + 2.0i along b and 0.13 + 1.8i along c."]}, "run_times": {"this_property": ["r²SCAN single point with independent-particle optics (12 atoms, 250 k-points, 174 bands, k·p interpolation between the k-points): 2.9 min on 4 vCPUs (AMD EPYC)."]}}